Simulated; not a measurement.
{"formula": "NaBr", "space_group": "Fm-3m", "property": "the electronic and static permittivities, Born charges and optical vibrations at Γ", "method": {"name": "the dielectric response, starting from the crystal as relaxed in LDA", "program": "our DFT code", "run_in": "LDA", "as_run": ["Our DFT code calculated the response to a field and the vibrations at Γ by perturbation theory in LDA, for the relaxed crystal."], "by_quantity": ["birefringence: LDA, of the electrons alone, at long wavelengths; in size", "refractive index: LDA, of the electrons alone, at long wavelengths"], "in_general": "Perturbation theory gives the electronic permittivity and, except in most magnets, the Born charges. Where it can't take the ground state's functional, another stands in. Harmonic vibrations give the ions' part. Against measurements, r²SCAN's electronic permittivity was typically 5% off (HSE06's 2%), at worst 31% high or 66% low, and the top frequency 3%. Across 120 crystals, r²SCAN's static permittivity was typically 4% off below 20, and 21% above. Our DFT code gives the electrons' response and force constants. A repeat uses VASP. Our own scripts take slopes where runs give only forces or Berry phases, impose symmetry and sum rules, find the modes, and apply Gonze and Lee's formulas."}, "notes": ["Our DFT code calculated the response to a field and the vibrations at Γ by perturbation theory in LDA, for the relaxed crystal."], "values": {"electronic_permittivity": 3.06, "static_permittivity": 6.0, "refractive_index": 1.749, "birefringence": 0, "lowest_optical_vibration_at_Γ_in_cm⁻¹": 153, "highest_vibration_at_Γ_without_the_longitudinal_shift_in_cm⁻¹": 153, "highest_vibration_at_Γ_with_the_longitudinal_shift_in_cm⁻¹": 215}, "structure": {"cell": {"a": 5.783}, "sites": [["Na", "4a", 0, 0, 0], ["Br", "4b", 0.5, 0.5, 0.5]], "relaxed_in": "LDA", "starting_structure": "a measured one from the Crystallography Open Database"}, "notes_on_the_results": {"notes": ["Electronic permittivity ε∞, with the ions held: 3.06. Well below the gap and above the vibrations, the mean gives a refractive index of 1.749.", "Born charges in e, as means over directions: Na +1.10, Br −1.10.", "Static permittivity, with the ions free and the cell held: 6.02. The ions' part comes from the vibration at 153 cm⁻¹, whose kinetic energy is 78% Na and 22% Br.", "Optical vibrations at Γ, without the longitudinal shift, in cm⁻¹: 153* (×3). Those marked * are infrared-active. With the field that a long polar wave brings, the highest frequency in any direction is 215 cm⁻¹."]}, "run_times": {"this_calculation": ["Our DFT code, LDA DFPT Γ-point phonons, permittivity and Born charges with their ground state (2 atoms, 6×6×6 k-mesh, 6×6×6 k-mesh for the field's response in a reduced basis): 5 s on 4 vCPUs (Intel Xeon)."]}}